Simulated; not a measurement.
{"formula": "Zn3BeS4", "space_group": "P-43m", "property": "elastic stiffness", "method": {"name": "r²SCAN, from the stresses under strains of about 1% with the atoms relaxed, at 0 K", "program": "dft", "known_error": "In our tests of r²SCAN on semiconductors and insulators without moments, the bulk modulus was typically 6% from the measured one (167 crystals), and the shear modulus 4%, mostly too high (57)."}, "notes": ["The constants are the independent ones, in Voigt's notation.", "The first three moduli are a polycrystal's, as Hill's means of Reuss's and Voigt's bounds, and they give the sound speeds and the Debye temperature. The hydrostatic bulk modulus is a single crystal's, in the limit of zero pressure. The minimum conductivity is Cahill's estimate of what vibrations alone would carry in the same solid fully disordered, at high temperature, and isn't the crystal's.", "An elastically stable crystal can still have unstable vibrations.", "The remaining notes are on the crystal's structure and ground state.", "The gap in r²SCAN is typically 20 to 30% too narrow, by our tests."], "values": {"bulk_modulus_GPa": 82.8, "shear_modulus_GPa": 41.8, "young_modulus_GPa": 107, "poisson_ratio": 0.28, "elastically_stable": true, "elastic_constants_GPa": {"C11": 119, "C12": 64.9, "C44": 56.1}, "density_g_per_cm3": 3.8, "hydrostatic_bulk_modulus_GPa": 82.8, "bulk_modulus_bounds_GPa": [82.8, 82.8], "shear_modulus_bounds_GPa": [39.1, 44.4], "universal_anisotropy_index": 0.68, "bulk_over_shear_modulus": 1.98, "young_moduli_along_x_y_z_GPa": [72.7, 72.7, 72.7], "linear_compressibilities_along_x_y_z_per_TPa": [4.03, 4.03, 4.03], "longitudinal_sound_speed_km_per_s": 6.03, "transverse_sound_speed_km_per_s": 3.31, "mean_sound_speed_km_per_s": 3.69, "debye_temperature_K": 418, "minimum_lattice_thermal_conductivity_W_per_m_K": 1.0}, "structure": {"cell": {"a": 5.26}, "sites": [["Zn", "3c", 0, 0.5, 0.5], ["Be", "1a", 0, 0, 0], ["S", "4e", 0.2356, 0.2356, 0.2356]], "relaxed_in": "r²SCAN", "starting_structure": "a calculated one from the Alexandria database"}, "ground_state": {"method": "r²SCAN", "program": "dft", "energy_above_hull_meV_per_atom": 20, "magnetic_order": "none"}, "run_times": {"this_property": ["r²SCAN relaxation in a fixed cell for the elastic constants, 2 runs (8 atoms, 128 k-points): 26 s (4 steps) and 31 s (5 steps) on 4 vCPUs (AMD EPYC)."]}}